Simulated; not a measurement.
{"formula": "Ba3Rh2", "space_group": "R-3", "property": "electric field gradients and quadrupole couplings", "method": {"name": "r²SCAN", "program": "dft", "known_error": "In our tests on 74 crystals, 83 quadrupole couplings of various elements lay typically 10% from the measured ones, and within 25% four times in five, though small ones can be far off."}, "notes": ["The gradients are for atoms at rest. Vzz is the tensor's principal value of largest size. A coupling is the size of eQVzz/h, for the isotope's tabulated quadrupole moment Q (Stone, IAEA, INDC(NDS)-0833, 2021). A site's number counts its element's sites in the structure's order."], "caution": "Some of these results are doubtful; see the notes after them.", "values": {"sites": {"Ba1": {"Vzz_1e21_V_per_m2": 3.01, "asymmetry": 0.0, "Vzz_axis": "along c (towards a neighbouring Ba)", "isotope": "137Ba", "quadrupole_coupling_size_MHz": 17.2, "highest_NQR_line_MHz": 8.59}, "Ba2": {"Vzz_1e21_V_per_m2": 6.27, "asymmetry": 0.0, "Vzz_axis": "along c", "isotope": "137Ba", "quadrupole_coupling_size_MHz": 35.8, "highest_NQR_line_MHz": 17.9}, "Ba3": {"Vzz_1e21_V_per_m2": 7.32, "asymmetry": 0.37, "Vzz_axis": "at 30° to its shortest bond (to Rh)", "isotope": "137Ba", "quadrupole_coupling_size_MHz": 41.7, "highest_NQR_line_MHz": 21.4}, "Rh": {"Vzz_1e21_V_per_m2": -4.11, "asymmetry": 0.11}}}, "structure": {"cell": {"a": 9.684, "c": 17.997}, "sites": [["Ba", "3a", 0, 0, 0], ["Ba", "6c", 0, 0, 0.2054], ["Ba", "18f", 0.0242, 0.2764, 0.5918], ["Rh", "18f", 0.0128, 0.5847, 0.5639]], "relaxed_in": "r²SCAN", "starting_structure": "a calculated one from the Open Quantum Materials Database"}, "ground_state": {"method": "r²SCAN", "program": "dft", "energy_above_hull_meV_per_atom": 63, "magnetic_order": "none"}, "notes_on_the_results": {"notes": ["At Rh, a coarser mesh of k-points may change the gradient by up to a quarter, or by 0.04 × 10²¹ V/m² where it is small."]}, "run_times": {"this_property": ["r²SCAN single point with electric field gradients, 2 runs (15 atoms): 9 s (175 k-points) and 31 s (500 k-points) on 16 vCPUs."]}}